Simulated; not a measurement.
{"material": "amorphous B₀.₉Ti₀.₁O₁.₅₅ on monolayer MoS₂", "family": "amorphous insulators on monolayer channels", "design": {"channel": "MoS2", "host": "B", "guest": "Ti", "share": 0.1, "nitrogen": 0}, "what": "one cell of amorphous B₀.₉Ti₀.₁O₁.₅₅", "formula": "Ti5B46O79", "method": "Quenched from the melt with the learned potential PET-MAD, which also gave the vibrations, and relaxed with its cell in r²SCAN (our DFT code). The gap with vibrations is from one snapshot, so its difference from the gap at rest is noisy. A gap is at Γ. It passes over one filled level for every 20 anions, and up to as many empty ones that are spread over fewer than ten atoms. The optical permittivity is from r²SCAN in VASP.", "check_against_measurements": {"summary": "This method failed its check, against 20 barriers for holes by photoemission on MoS₂ and WS₂ of one or more layers. A change of insulator was 1.31 eV off (root mean square), where 0.5 was allowed and predicting no change gives 1.28. The values were 1.0 eV off, and the worst, one each of TiO₂ and ZnO, 2.5 eV. Three changes of channel on silica were 0.95 eV off, against 0.57. Six conduction edges by internal photoemission were from 0.4 eV too low to 1.4 eV too high. These figures are from before hydrogen was tethered to the anions in the melt. The channel's gap, which the barrier for electrons subtracts, is unchecked, as are the density, the permittivity and the bonds.", "properties": {}}, "caveats": ["By our own rule, a cell is partly crystallised if its cations' strongest Bragg peak is over half a perfect crystal's. Glassy ones have 0.15 to 0.4 of it, and some lie between.", "The hybrid's gaps of these glasses can miss those of real films by about 2 eV either way. Silica's is 9.9 eV against a measured 8.9 (Afanas'ev and Stesmans, 2000)."], "quench_ps": 13.8, "partly_crystallised": false, "density_g_cm3": 1.523, "optical_permittivity_zz": 2.026, "gap_ev": {"r2scan": 4.799, "hse06": 6.194, "dielectric_dependent_pbe0": 9.693, "dielectric_dependent_pbe0_with_vibrations": 8.91}, "cations": {"B": {"anions_around": 3.0, "median_bond_angstrom": 1.365}, "Ti": {"anions_around": 4.0, "median_bond_angstrom": 1.805}}, "largest_force_left_ev_angstrom": 0.272, "structure_from_learned_potential": {"lattice_angstrom": [[12.513, 0.0, 0.0], [0.0, 12.513, 0.0], [0.0, 0.0, 12.513]], "sites_fractional": [["Ti", 0.216, 0.5443, 0.5679], ["O", 0.5789, 0.6888, 0.8551], ["O", 0.7094, 0.2634, 0.7776], ["B", 0.2188, 0.9879, 0.6984], ["B", 0.1125, 0.3457, 0.6152], ["B", 0.9879, 0.6165, 0.2659], ["O", 0.1203, 0.2622, 0.6855], ["O", 0.0572, 0.2012, 0.3691], ["Ti", 0.6048, 0.1657, 0.7743], ["O", 0.5587, 0.9059, 0.6121], ["O", 0.4393, 0.7677, 0.6671], ["B", 0.6385, 0.7024, 0.2883], ["O", 0.1943, 0.931, 0.607], ["O", 0.3356, 0.2938, 0.754], ["Ti", 0.553, 0.862, 0.9341], ["O", 0.1809, 0.2781, 0.058], ["O", 0.6857, 0.7242, 0.3836], ["O", 0.9986, 0.6984, 0.3369], ["B", 0.5113, 0.8078, 0.5968], ["O", 0.1425, 0.4449, 0.6444], ["O", 0.3458, 0.3947, 0.3036], ["O", 0.5411, 0.7541, 0.506], ["B", 0.463, 0.6001, 0.2644], ["O", 0.9309, 0.6009, 0.9376], ["O", 0.4509, 0.1112, 0.2521], ["B", 0.7667, 0.8913, 0.0377], ["O", 0.7549, 0.6235, 0.8702], ["B", 0.2636, 0.964, 0.0774], ["O", 0.7483, 0.4505, 0.2388], ["O", 0.3978, 0.5729, 0.3468], ["B", 0.4088, 0.0903, 0.1528], ["O", 0.0426, 0.8446, 0.532], ["B", 0.3854, 0.6769, 0.6972], ["B", 0.8252, 0.6209, 0.9532], ["Ti", 0.0066, 0.7131, 0.4814], ["B", 0.9429, 0.8735, 0.1023], ["O", 0.166, 0.3359, 0.2876], ["B", 0.5125, 0.5527, 0.0772], ["B", 0.6294, 0.3595, 0.4834], ["O", 0.5158, 0.9798, 0.0043], ["B", 0.0966, 0.8823, 0.6173], ["B", 0.7564, 0.4334, 0.615], ["B", 0.6988, 0.648, 0.1079], ["O", 0.3028, 0.2106, 0.311], ["B", 0.6455, 0.7322, 0.4852], ["O", 0.8232, 0.1053, 0.2242], ["O", 0.1145, 0.5974, 0.8991], ["O", 0.8665, 0.847, 0.0285], ["B", 0.0808, 0.222, 0.4732], ["O", 0.9992, 0.2656, 0.0064], ["O", 0.0254, 0.8045, 0.1114], ["O", 0.6846, 0.8388, 0.992], ["O", 0.75, 0.5338, 0.574], ["B", 0.0761, 0.2606, 0.0833], ["O", 0.7539, 0.984, 0.096], ["B", 0.0696, 0.8241, 0.814], ["B", 0.5182, 0.4598, 0.9006], ["B", 0.8361, 0.0187, 0.1609], ["B", 0.3757, 0.3282, 0.8495], ["B", 0.4673, 0.6951, 0.8666], ["B", 0.2284, 0.9233, 0.8826], ["B", 0.0176, 0.6457, 0.8905], ["O", 0.0448, 0.2326, 0.1849], ["O", 0.0793, 0.3252, 0.5113], ["O", 0.5546, 0.1389, 0.9074], ["B", 0.2231, 0.3358, 0.975], ["O", 0.5282, 0.3435, 0.5217], ["O", 0.711, 0.3528, 0.5567], ["O", 0.2793, 0.9663, 0.9688], ["O", 0.1381, 0.8605, 0.8932], ["O", 0.6477, 0.0449, 0.7061], ["B", 0.4516, 0.2699, 0.4979], ["O", 0.8967, 0.5559, 0.2708], ["O", 0.3156, 0.6248, 0.6349], ["O", 0.0549, 0.8781, 0.7202], ["O", 0.4366, 0.7669, 0.9408], ["B", 0.5893, 0.953, 0.7054], ["B", 0.7173, 0.3667, 0.3014], ["O", 0.474, 0.3772, 0.8462], ["O", 0.1085, 0.1395, 0.5405], ["O", 0.4548, 0.5485, 0.1685], ["O", 0.8198, 0.3645, 0.8931], ["O", 0.8966, 0.4368, 0.1192], ["B", 0.3976, 0.2542, 0.6738], ["O", 0.1907, 0.7209, 0.1314], ["O", 0.2701, 0.9421, 0.7832], ["B", 0.0903, 0.2559, 0.2813], ["O", 0.7158, 0.7163, 0.5673], ["B", 0.5082, 0.0885, 0.9915], ["O", 0.7554, 0.2651, 0.2892], ["O", 0.8947, 0.6539, 0.5511], ["B", 0.1472, 0.6202, 0.1323], ["O", 0.6085, 0.6039, 0.0641], ["O", 0.4544, 0.1432, 0.0682], ["O", 0.4901, 0.2015, 0.6953], ["B", 0.1333, 0.8133, 0.122], ["O", 0.3268, 0.02, 0.1456], ["B", 0.1564, 0.5199, 0.9645], ["O", 0.7828, 0.2434, 0.1002], ["O", 0.8023, 0.4168, 0.7126], ["B", 0.4058, 0.1745, 0.3268], ["O", 0.0074, 0.7372, 0.8318], ["O", 0.1711, 0.4195, 0.9262], ["B", 0.7761, 0.3482, 0.794], ["O", 0.465, 0.2042, 0.4126], ["O", 0.323, 0.3104, 0.9422], ["O", 0.3664, 0.2621, 0.5683], ["O", 0.1889, 0.5436, 0.0658], ["O", 0.1814, 0.9099, 0.123], ["O", 0.19, 0.0924, 0.7087], ["O", 0.6113, 0.5009, 0.8601], ["O", 0.6435, 0.386, 0.3792], ["O", 0.4005, 0.6404, 0.8002], ["B", 0.8505, 0.4808, 0.207], ["B", 0.648, 0.6039, 0.8657], ["O", 0.9301, 0.9619, 0.1658], ["B", 0.7899, 0.6347, 0.566], ["B", 0.1383, 0.1629, 0.6438], ["O", 0.4711, 0.498, 0.9918], ["B", 0.339, 0.4834, 0.3667], ["O", 0.5325, 0.6815, 0.2811], ["O", 0.276, 0.4803, 0.4549], ["O", 0.1192, 0.6354, 0.5179], ["B", 0.2711, 0.3145, 0.3021], ["O", 0.5617, 0.9079, 0.8007], ["O", 0.0655, 0.588, 0.1953], ["Ti", 0.8706, 0.3294, 0.0237], ["O", 0.7939, 0.632, 0.0576], ["B", 0.7865, 0.2053, 0.203], ["O", 0.7044, 0.7033, 0.2012]]}, "structure_after_r2scan": {"lattice_angstrom": [[13.197, -1.113, -0.105], [-1.113, 13.728, -0.235], [-0.105, -0.235, 12.13]], "sites_fractional": [["Ti", 0.2193, 0.5828, 0.556], ["O", 0.6107, 0.6684, 0.8774], ["O", 0.6682, 0.2637, 0.7858], ["B", 0.1073, 0.0489, 0.7139], ["B", 0.1219, 0.3838, 0.6003], ["B", 0.9829, 0.5978, 0.2746], ["O", 0.1047, 0.3108, 0.6751], ["O", 0.0779, 0.2412, 0.3427], ["Ti", 0.5662, 0.1601, 0.7683], ["O", 0.6199, 0.8967, 0.6234], ["O", 0.4751, 0.7737, 0.6414], ["B", 0.6771, 0.6542, 0.3108], ["O", 0.0799, 0.9912, 0.6211], ["O", 0.3281, 0.2844, 0.7163], ["Ti", 0.553, 0.8793, 0.9396], ["O", 0.1571, 0.3323, 0.0206], ["O", 0.7207, 0.6663, 0.4133], ["O", 0.0082, 0.6874, 0.3287], ["B", 0.5715, 0.8023, 0.603], ["O", 0.1569, 0.4786, 0.6315], ["O", 0.3659, 0.4315, 0.3305], ["O", 0.615, 0.74, 0.5365], ["B", 0.4889, 0.6106, 0.2594], ["O", 0.9316, 0.5846, 0.9315], ["O", 0.4049, 0.1275, 0.2455], ["B", 0.7462, 0.8888, 0.0797], ["O", 0.7632, 0.6019, 0.8739], ["B", 0.2178, 0.9519, 0.0813], ["O", 0.8237, 0.3745, 0.3575], ["O", 0.4116, 0.6045, 0.3331], ["B", 0.3662, 0.0795, 0.1496], ["O", 0.0539, 0.8524, 0.4977], ["B", 0.4214, 0.6863, 0.6754], ["B", 0.8337, 0.5967, 0.9547], ["Ti", 0.0228, 0.718, 0.476], ["B", 0.9155, 0.8537, 0.1057], ["O", 0.1992, 0.3675, 0.2659], ["B", 0.5287, 0.5387, 0.0733], ["B", 0.6718, 0.3243, 0.5185], ["O", 0.4717, 0.9653, 0.9872], ["B", 0.0653, 0.8918, 0.6023], ["B", 0.7889, 0.441, 0.6676], ["B", 0.725, 0.597, 0.1216], ["O", 0.3203, 0.2621, 0.2722], ["B", 0.6902, 0.6864, 0.5181], ["O", 0.9045, 0.0995, 0.2125], ["O", 0.0941, 0.5873, 0.8544], ["O", 0.8144, 0.8234, 0.0733], ["B", 0.0905, 0.2625, 0.4526], ["O", 0.9796, 0.3467, 0.0035], ["O", 0.9803, 0.7881, 0.0916], ["O", 0.649, 0.8625, 0.041], ["O", 0.8441, 0.5313, 0.6478], ["B", 0.0629, 0.3308, 0.0635], ["O", 0.7771, 0.9816, 0.1254], ["B", 0.0542, 0.7978, 0.7909], ["B", 0.5114, 0.4566, 0.8859], ["B", 0.877, 0.0105, 0.1626], ["B", 0.3554, 0.3354, 0.8142], ["B", 0.5169, 0.6871, 0.8444], ["B", 0.1547, 0.9493, 0.8843], ["B", 0.0071, 0.6274, 0.866], ["O", 0.0444, 0.3029, 0.171], ["O", 0.1057, 0.3594, 0.4892], ["O", 0.5157, 0.1165, 0.8971], ["B", 0.2082, 0.3753, 0.9328], ["O", 0.5695, 0.3242, 0.5304], ["O", 0.7365, 0.3886, 0.5832], ["O", 0.2157, 0.9811, 0.9744], ["O", 0.1044, 0.8536, 0.8775], ["O", 0.6115, 0.0566, 0.6978], ["B", 0.4814, 0.2806, 0.4768], ["O", 0.9144, 0.5269, 0.322], ["O", 0.3277, 0.6505, 0.6327], ["O", 0.0577, 0.8253, 0.6846], ["O", 0.4776, 0.7604, 0.8992], ["B", 0.6141, 0.9596, 0.7122], ["B", 0.7816, 0.2786, 0.3702], ["O", 0.4553, 0.3827, 0.8232], ["O", 0.0878, 0.1894, 0.5271], ["O", 0.4709, 0.5622, 0.1589], ["O", 0.7619, 0.3385, 0.9429], ["O", 0.8421, 0.4196, 0.1704], ["B", 0.3965, 0.2493, 0.6483], ["O", 0.1219, 0.7066, 0.0812], ["O", 0.1465, 0.0165, 0.8076], ["B", 0.109, 0.3033, 0.2595], ["O", 0.7363, 0.6463, 0.603], ["B", 0.466, 0.0635, 0.9791], ["O", 0.8142, 0.2012, 0.3171], ["O", 0.9096, 0.6699, 0.5485], ["B", 0.0912, 0.6095, 0.0998], ["O", 0.6333, 0.5584, 0.0706], ["O", 0.414, 0.1098, 0.0543], ["O", 0.462, 0.1917, 0.6878], ["B", 0.0844, 0.7925, 0.0975], ["O", 0.2866, 0.004, 0.1554], ["B", 0.135, 0.5281, 0.9254], ["O", 0.8229, 0.2158, 0.1214], ["O", 0.7971, 0.4064, 0.7706], ["B", 0.401, 0.2154, 0.2963], ["O", 0.9965, 0.71, 0.8113], ["O", 0.1852, 0.4568, 0.8835], ["B", 0.7412, 0.3361, 0.8316], ["O", 0.479, 0.2548, 0.3683], ["O", 0.2883, 0.3341, 0.8966], ["O", 0.3936, 0.2665, 0.5377], ["O", 0.1301, 0.5404, 0.0369], ["O", 0.1512, 0.8764, 0.1198], ["O", 0.099, 0.1462, 0.7163], ["O", 0.6052, 0.4954, 0.847], ["O", 0.7067, 0.2594, 0.4462], ["O", 0.4644, 0.6372, 0.7561], ["B", 0.8619, 0.4394, 0.2805], ["B", 0.659, 0.588, 0.8685], ["O", 0.9469, 0.9473, 0.1493], ["B", 0.8301, 0.6141, 0.5978], ["B", 0.0963, 0.2142, 0.6383], ["O", 0.4761, 0.4893, 0.9845], ["B", 0.3463, 0.5233, 0.3636], ["O", 0.5789, 0.6678, 0.2912], ["O", 0.2688, 0.5349, 0.4318], ["O", 0.128, 0.6609, 0.5231], ["B", 0.2958, 0.3535, 0.2921], ["O", 0.6145, 0.9244, 0.8169], ["O", 0.0295, 0.5722, 0.1815], ["Ti", 0.8502, 0.3328, 0.0567], ["O", 0.8124, 0.6012, 0.0643], ["B", 0.8471, 0.1741, 0.2168], ["O", 0.7379, 0.6271, 0.2296]]}, "run_times": ["r²SCAN and HSE06 on the channel in our DFT code, 2 runs (3 to 12 atoms): 8 to 30 s each on 16 vCPUs (AMD EPYC, Intel Xeon).", "melt, quench and vibrations of the glass with PET-MAD, 6 runs (130 atoms): 2,050 to 2,421 s each on 4 vCPUs (Intel Xeon).", "r²SCAN relaxation of the glass in our DFT code, 6 runs (130 atoms): 234 to 874 s each on 16 vCPUs (AMD EPYC).", "levels of the glass in our DFT code, once with HSE06 and twice with dielectric-dependent PBE0, 6 runs (130 atoms): 256 to 439 s each on 16 vCPUs (AMD EPYC).", "melt and quench of the film with PET-MAD, 16 runs (152 atoms): 2,511 to 3,055 s each on 4 vCPUs (AMD EPYC).", "relaxation of the sheet on the film with PET-MAD and D3, 16 runs (188 atoms): 616 to 870 s each on 4 vCPUs (AMD EPYC).", "r²SCAN+rVV10 relaxation of the stack in our DFT code, 16 runs (188 atoms): 75 to 127 s each on 16 vCPUs (AMD EPYC, Intel Xeon)."]}